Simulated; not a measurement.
{"property": "binding energies and charge levels of a defect pair", "host": "α-quartz SiO₂", "formula": "SiO2", "space_group": "P3_221", "defect": "a vacancy of O next to an interstitial H", "symbol": "v_O–H_i", "method": "The defects' values and the gaps are calculated by DFT, and not measured. The main ones are the hybrid HSE06's, with PBE0's and r²SCAN's beside them where those were obtained. The program is the DFT code, a plane-wave PAW code, at 420 eV, with one mean-value k-point in each supercell. In every functional the cell is held at r²SCAN's lattice, and the host's sites and the distances between them are r²SCAN's. At each charge r²SCAN relaxed many starts in the small cell (sites, bonds made or broken, spins and random moves), and the best of those in the main cell. HSE06 then relaxed the best few at the charges that might be stable, with further starts where a carrier might settle on one atom. PBE0, whose gap is wider, relaxed HSE06's lowest states again. Charged cells have Kumagai and Oba's correction (Phys. Rev. B 89, 195205), by our own code, with the static permittivity. Band edges are the perfect crystal's in the same functional, a hybrid's from a coarse mesh plus r²SCAN's change to a fine one, and they aren't shifted to the measured gap. As a check of the size, r²SCAN's lowest structures were relaxed again in the large cell. There is no spin–orbit coupling, dispersion term or vibrational energy. Each run's spin is collinear and fixed. Open shells with no net spin were tried only on dangling bonds in a covalent crystal, or where some moments had turned over by themselves. Holes on separate anions were mostly tried only with parallel spins, so their net spin is undecided.", "known_error": "Against 60 measured levels of pairs, most of them in Si and none a deep one in an oxide, this method's HSE06 missed by 0.09 eV on average and by at most 0.42, so close levels or spins may be in the wrong order, and 14 of the 60 came out metastable or at or beyond a band's edge. Against 18 measured binding energies HSE06 missed by 0.21 eV on average and by at most 0.74, nearly always binding too strongly. Other functionals' values weren't checked against measurements. Levels in wide-gap oxides and nitrides are probably less sure, since they move with the share of exact exchange. The large cell moved about 95% of r²SCAN's levels and bindings by 0.09 eV or less, though it tends to move a layered host's further. Searching 61 defects again, with three times the random moves, found a lower state in HSE06 for 5 of them, by 0.2 to 0.5 eV, and at 7 of 183 stable charges.", "definitions": "The two parts are nearest neighbours of their kinds of site, and an interstitial lies beside its partner or on an atom beside it. A binding energy is the separate parts' energy less the pair's, so it's positive where they attract. At a fixed charge the parts share it in the cheapest way that their counted states allow, which may leave a hole (h⁺) or an electron (e⁻) to the crystal. At a given Fermi level each has its own stable charge, and electrons come and go at that level. A neutral defect is the lowest of its neutral state and its charged ones with their carriers given to the crystal, at the band's edge or self-trapped. Each charge has the lowest sites, shape and spin that were found for it, so a level may join states on unlike sites. Levels are thermodynamic. Stable charges, structures and unlabelled values are HSE06's. A level at or just beyond an edge is of a localised state, and may lie inside the real gap, above all where HSE06's is too narrow. Another functional's values are for the same charges, from its own valence band, and may lie outside its own gap. They're left out where no such state was obtained in it, or its lowest isn't counted. A state isn't counted if a carrier has over 30% of its weight spread on the far half of the atoms, so shallow, hydrogen-like levels are missing, and such a donor or acceptor shows as charged across the gap. Nor is one in which the host breaks down at an extreme charge, by joining its anions with more holes than the parts bring or by further atoms leaving their sites, though most that have a milder charge's shape do count, as do most pairs with v_O at +2. Such states weren't searched in full. A state's energy is its cell's less the perfect cell's, with its electrons exchanged at the valence band's top and no reservoir for its atoms. Its nearest atoms are in Å from its middle. An atom's moment is the spin in its share of the cell, which can be a neighbour's dangling bond's. A small v is a vacancy.", "notes_with_values_in_HSE06_unless_they_name_another_method": ["Some of these results are doubtful; see the notes after them."], "band_gap_eV": {"HSE06": 7.78, "PBE0": 8.55, "r2SCAN": 6.6}, "binding_energies": {"at_fixed_charge": [{"reaction": "v_O(+2) + H_i(+1) → v_O–H_i(+3)", "binding_eV": {"HSE06": -1.66, "PBE0": -1.66, "r2SCAN": -1.65, "r2SCAN_in_the_large_cell": -1.67}}, {"reaction": "v_O(0) + H_i(+1) → v_O–H_i(+1)", "binding_eV": {"HSE06": 0.82, "PBE0": 0.83, "r2SCAN": 0.95, "r2SCAN_in_the_large_cell": 0.92}}, {"reaction": "v_O(0) + H_i(-1) → v_O–H_i(-1)", "binding_eV": {"HSE06": 0.7, "PBE0": 0.7, "r2SCAN": 0.71, "r2SCAN_in_the_large_cell": 0.7}}], "by_fermi_level_in_HSE06": [{"fermi_level": "the valence band's top", "reaction": "v_O(+2) + H_i(+1) → v_O–H_i(+3)", "binding_eV": {"HSE06": -1.66}}, {"fermi_level": "mid-gap", "reaction": "v_O(0) + H_i(+1) → v_O–H_i(+1)", "binding_eV": {"HSE06": 0.82}}, {"fermi_level": "the conduction band's bottom", "reaction": "v_O(-1) + H_i(-1) → v_O–H_i(-1) + e⁻", "doubt": "Undecided, since in HSE06 it would move by -0.3 eV with the rearranged states that aren't counted.", "binding_eV": {"HSE06": 0.66}}], "between_neutral_defects_in_HSE06": {"binding_eV": {"HSE06": 1.21}, "with_their_carriers_in_the_crystal": []}}, "stable_charges_in_HSE06": [3, 1, -1], "charge_transition_levels": [{"transition": "(+3/+1)", "above_valence_band_eV": {"HSE06": 1.21, "PBE0": 1.6, "r2SCAN": 0.31, "r2SCAN_in_the_large_cell": 0.26}, "below_conduction_band_in_HSE06_eV": 6.57}, {"transition": "(+1/-1)", "above_valence_band_eV": {"HSE06": 5.19, "PBE0": 5.58, "r2SCAN": 4.33, "r2SCAN_in_the_large_cell": 4.32}, "below_conduction_band_in_HSE06_eV": 2.6}], "levels_of_metastable_charges_between": [{"transition": "(+3/+2)", "above_valence_band_eV": {"HSE06": 3.17}, "below_conduction_band_in_HSE06_eV": 4.61}, {"transition": "(+1/0)", "above_valence_band_eV": {"HSE06": 5.19, "PBE0": 5.58, "r2SCAN": 4.25, "r2SCAN_in_the_large_cell": 4.24}, "below_conduction_band_in_HSE06_eV": 2.6}, {"transition": "(0/-1)", "above_valence_band_eV": {"HSE06": 5.19, "PBE0": 5.59, "r2SCAN": 4.4, "r2SCAN_in_the_large_cell": 4.39}, "below_conduction_band_in_HSE06_eV": 2.59}], "parts_alone": {"v_O": {"stable_charges_in_HSE06": [2, 0, -1], "charge_transition_levels": [{"transition": "(+2/0)", "above_valence_band_eV": {"HSE06": 2.45, "PBE0": 2.85, "r2SCAN": 1.61, "r2SCAN_in_the_large_cell": 1.56}, "below_conduction_band_in_HSE06_eV": 5.33}, {"transition": "(0/-1)", "above_valence_band_eV": {"HSE06": 7.75, "PBE0": 8.15, "r2SCAN": 6.79, "r2SCAN_in_the_large_cell": 6.83}, "below_conduction_band_in_HSE06_eV": 0.04}], "levels_of_metastable_charges_between": [{"transition": "(+2/+1)", "above_valence_band_eV": {"HSE06": 3.26, "r2SCAN": 2.36}, "below_conduction_band_in_HSE06_eV": 4.52}, {"transition": "(+1/0)", "above_valence_band_eV": {"HSE06": 1.64, "r2SCAN": 0.86}, "below_conduction_band_in_HSE06_eV": 6.14}], "levels_at_or_just_beyond_an_edge_in_HSE06": [{"transition": "(-1/-2)", "above_valence_band_eV": {"HSE06": 8.12, "PBE0": 8.53, "r2SCAN": 7.24, "r2SCAN_in_the_large_cell": 7.22}, "below_conduction_band_in_HSE06_eV": -0.34, "below_conduction_band_in_PBE0_eV": 0.02}]}, "H_i": {"stable_charges_in_HSE06": [1, -1], "charge_transition_levels": [{"transition": "(+1/-1)", "above_valence_band_eV": {"HSE06": 5.12, "PBE0": 5.52, "r2SCAN": 4.2, "r2SCAN_in_the_large_cell": 4.21}, "below_conduction_band_in_HSE06_eV": 2.66}], "levels_of_metastable_charges_between": [{"transition": "(+1/0)", "above_valence_band_eV": {"HSE06": 5.57, "PBE0": 5.96, "r2SCAN": 4.54, "r2SCAN_in_the_large_cell": 4.53}, "below_conduction_band_in_HSE06_eV": 2.21}, {"transition": "(0/-1)", "above_valence_band_eV": {"HSE06": 4.68, "PBE0": 5.08, "r2SCAN": 3.87, "r2SCAN_in_the_large_cell": 3.89}, "below_conduction_band_in_HSE06_eV": 3.11}]}}, "states": [{"method": "HSE06", "charge": 3, "stable_for_fermi_levels_eV": [0.0, 1.21], "net_spin_μB": 0, "structure": "One Si lies between the sites, with 4 O at 1.56 to 1.75 Å. One H lies between the sites, with 1 O at 1.00 Å. A 2-fold site of O is empty, 3.10 Å from the Si and 3.33 Å from the H. A 4-fold site of Si is empty, 1.49 Å from the Si and 2.42 Å from the H. The two empty sites are 1.62 Å apart. Those two atoms are 2.27 Å apart.", "energy_eV": {"HSE06": 548.186}, "of_which_Kumagai_Oba_correction_eV": 2.877, "nearest_atoms": ["Si -0.39 0.48 -1.26", "H -1.66 0.33 0.62", "O -0.92 0.92 0.31", "O -0.71 -1.05 -1.30", "O 1.14 0.83 -1.41", "O -1.25 1.48 -2.40", "O -3.29 -0.64 0.87", "Si 2.14 -2.73 1.77"], "next_state_found": {"method": "HSE06", "higher_by_eV": {"HSE06": 0.07}, "net_spin_μB": 0, "structure": "One Si lies between the sites, with 4 O at 1.56 to 1.77 Å. One Si lies between the sites, with 4 O at 1.56 to 1.91 Å and 1 Si at 2.49 Å. One H lies between the sites, with 1 O at 1.00 Å. A 2-fold site of O is empty, 3.24 Å from the Si, 2.63 Å from the Si and 3.29 Å from the H. A 4-fold site of Si is empty, 4.64 Å from the Si, 1.05 Å from the Si and 4.48 Å from the H. A 4-fold site of Si is empty, 1.63 Å from the Si, 4.11 Å from the Si and 2.34 Å from the H."}}, {"method": "HSE06", "charge": 2, "stable_for_fermi_levels_eV": null, "net_spin_μB": 1, "structure": "One Si lies between the sites, with 4 O at 1.56 to 1.74 Å. One Si lies between the sites, with 3 O at 1.61 to 1.63 Å. One H lies between the sites, with 1 O at 0.99 Å. A 2-fold site of O is empty, 3.03 Å from the Si, 2.69 Å from the Si and 2.77 Å from the H. A 4-fold site of Si is empty, 4.43 Å from the Si, 1.09 Å from the Si and 3.92 Å from the H. A 4-fold site of Si is empty, 1.42 Å from the Si, 4.06 Å from the Si and 2.06 Å from the H. Its largest moments, in μB, are 0.64 on Si.", "energy_eV": {"HSE06": 551.357}, "of_which_Kumagai_Oba_correction_eV": 1.38}, {"method": "HSE06", "charge": 1, "stable_for_fermi_levels_eV": [1.21, 5.19], "net_spin_μB": 0, "structure": "One Si lies between the sites, with 4 O at 1.58 to 1.82 Å. One H lies on a 2-fold site of O, with 1 Si at 1.47 Å. A 4-fold site of Si is empty, 1.41 Å from the Si and 1.84 Å from the H. The two empty sites are 1.62 Å apart. Those two atoms are 3.25 Å apart.", "energy_eV": {"HSE06": 550.603}, "of_which_Kumagai_Oba_correction_eV": 0.343, "nearest_atoms": ["Si -1.16 0.81 -1.30", "H 0.83 -0.52 0.90", "Si 1.18 -1.84 1.43", "O -1.51 1.45 0.09", "O -1.54 -0.72 -1.38", "O 0.36 1.00 -1.76", "O -2.08 1.78 -2.52"], "next_state_found": {"method": "HSE06", "higher_by_eV": {"HSE06": 0.24}, "net_spin_μB": 0, "structure": "One H lies on a 2-fold site of O, with 2 Si at 1.63 to 1.67 Å."}}, {"method": "HSE06", "charge": 0, "stable_for_fermi_levels_eV": null, "net_spin_μB": 1, "structure": "One H lies between the sites, with 1 Si at 1.45 Å. A 2-fold site of O is empty, 0.31 Å from the H. Its largest moments, in μB, are 0.62 on Si.", "energy_eV": {"HSE06": 555.789}, "of_which_Kumagai_Oba_correction_eV": 0}, {"method": "HSE06", "charge": -1, "stable_for_fermi_levels_eV": [5.19, 7.78], "net_spin_μB": 0, "structure": "One H lies between the sites, with 1 Si at 1.52 Å. A 2-fold site of O is empty, 1.58 Å from the H. Of the host's other atoms, these have drawn together: Si–Si from 3.06 to 2.44 Å.", "energy_eV": {"HSE06": 560.978}, "of_which_Kumagai_Oba_correction_eV": 0.382, "nearest_atoms": ["H -0.77 -0.14 -0.07", "Si 0.50 -0.60 -0.78", "Si 1.67 1.10 0.51"], "next_state_found": {"method": "HSE06", "higher_by_eV": {"HSE06": 0.11}, "net_spin_μB": 0, "structure": "One H lies between the sites, with 1 Si at 1.52 Å. A 2-fold site of O is empty, 1.39 Å from the H. Of the host's other atoms, these have drawn together: Si–Si from 3.06 to 2.44 Å."}}, {"method": "HSE06", "charge": -2, "stable_for_fermi_levels_eV": null, "net_spin_μB": 1, "structure": "One H lies between the sites, with 1 Si at 1.54 Å. A 2-fold site of O is empty, 1.58 Å from the H. Of the host's other atoms, these have drawn together: Si–Si from 3.06 to 2.33 Å. Its largest moments, in μB, are 0.27 on Si and 0.26 on Si.", "energy_eV": {"HSE06": 569.878}, "of_which_Kumagai_Oba_correction_eV": 1.454}], "search": {"charges_tried": [-3, -2, -1, 0, 1, 2, 3], "r2SCAN_relaxations_in_the_small_cell": 466, "r2SCAN_relaxations_in_the_main_cell": 57, "HSE06_relaxations": 20}, "host_crystal": {"lattice": "relaxed in r²SCAN", "primitive_cell_Å": ["4.9208 0.0000 0.0000", "-2.4604 4.2615 0.0000", "0.0000 0.0000 5.4165"], "atoms_Å": ["Si 2.3079 0.0000 3.6110", "Si -1.1539 1.9987 1.8055", "Si 1.3064 2.2628 0.0000", "O -1.0889 3.1153 2.9720", "O 0.3069 1.7608 1.1665", "O 0.7820 3.6469 4.7775", "O 3.2424 0.6146 2.4444", "O 1.3715 1.1462 4.2499", "O 2.7673 2.5007 0.6389"], "static_permittivity_in_r2SCAN_xx_yy_zz": [4.4, 4.4, 4.6], "supercells": {"small": {"atoms": 72, "nearest_image_Å": 10.1}, "main": {"atoms": 144, "nearest_image_Å": 13, "matrix": [[-2, 1, 0], [-2, -3, 0], [2, 1, 2]], "k_point": [0.23, -0.23, -0.25]}, "large": {"atoms": 288, "nearest_image_Å": 16.9}}}, "notes_on_the_results": {"notes_with_values_in_HSE06_unless_they_name_another_method": ["v_O–H_i(+3) was, in r²SCAN, 0.29 eV lower with its parts further apart, which isn't counted.", "v_O–H_i(+3) has a charge correction of 2.9 eV, so its energy is less sure.", "v_O–H_i(+3) fits a point charge poorly, so its correction may be off by 0.2 eV, by a rough estimate.", "v_O(-2) has a state in which atoms of the host have left their sites to take the further electrons, which isn't counted. It would lie under the more positive charges for a Fermi level above 7.60 eV."]}, "run_times": ["search of many r²SCAN relaxations, four at a time, in the small cell, 12 runs (71 to 73 atoms): 692 to 1,524 s each on 16 vCPUs (AMD EPYC).", "r²SCAN relaxation, in the main cell, 58 runs: 29 to 369 s each on 8 vCPUs (AMD EPYC, Intel Xeon).", "HSE06 band edges, in the primitive cell (9 atoms): 14 s on 32 vCPUs (AMD EPYC).", "r²SCAN band edges, in the primitive cell, 2 runs (9 atoms): 5 to 16 s each on 32 vCPUs (AMD EPYC).", "HSE06 relaxation, in the main cell, 21 runs: 5 to 17 s each on one H100.", "r²SCAN relaxation, in the large cell: 27 s on 32 vCPUs (AMD EPYC).", "r²SCAN relaxation, in the large cell, 4 runs: 5 to 8 s each on one H100.", "PBE0 relaxation, in the main cell, 5 runs: 5 to 7 s each on one H100.", "PBE0 band edges, in the primitive cell (9 atoms): 12 s on 32 vCPUs (AMD EPYC)."]}